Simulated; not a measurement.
{"formula": "Sr2NiPd4Sn3", "space_group": "P-4m2", "property": "relaxed structure and formation energy", "method": {"name": "r²SCAN", "program": "dft", "known_error": "On magnetic metals in our tests, it missed measured formation enthalpies by 0.08 eV per atom and volumes by 2% on average. Its competing phases and elements may have used any of our builds. Put on one zero, their energies agreed within 0.13 meV per atom in nine of ten, but about one magnetic run in fifty ended in another state."}, "notes": ["A learned potential took the relaxation's first steps, and DFT finished it. No distortion of lower symmetry was looked for, except any that an order of spins or orbitals brings, so the crystal may be unstable against one.", "The values with spin–orbit coupling rest on a further run, with no atom moved and the spins started along c. All the others leave it out.", "The hull is built from a list of measured and predicted phases of these elements, in the same method. Most of those were relaxed by a learned potential and then loosely by DFT, which in a few left the potential's cell as it was.", "In our tests the cohesive energies of 22 transition metals missed by 0.4 eV per atom on average, and a compound carries its elements' errors in proportion.", "The states at the Fermi level are averaged over about 0.1 eV.", "A label such as Pd1 counts that element's sites, in the structure's order.", "Our list of phases has no other structure of this formula, so none was compared.", "r²SCAN puts grey tin, the reference for Sn, about 0.1 eV per atom too far below white tin, the metal (against the real difference in Mehl et al., arXiv:2010.07168). So a metal's formation energy can be about 0.1 eV too high for each Sn atom, as our fit to measured intermetallics also finds, with a wide scatter. That changes its energy above the hull only where elemental Sn is a competing phase.", "r²SCAN can give a metal moments that are too large, or that the real one lacks, and can choose the wrong order."], "caution": "Some of these results are doubtful; see the notes after them.", "values": {"formation_energy_eV_per_atom": -0.582, "energy_above_hull_meV_per_atom": 90, "cohesive_energy_eV_per_atom": 4.02, "band_gap_eV": 0.0, "states_at_fermi_level_per_eV_per_atom": 0.54, "unenhanced_sommerfeld_coefficient_mJ_per_K2_per_mol_of_atoms": 1.28, "density_g_per_cm3": 7.66, "volume_Å3_per_atom": 22.03, "magnetic_order": "antiferromagnetic", "kind_of_order_is_decided_in_this_method": false, "net_moment_μB_per_formula_unit": 0.0, "formation_energy_with_spin_orbit_eV_per_atom": -0.578, "band_gap_with_spin_orbit_eV": 0.0, "states_at_fermi_level_with_spin_orbit_per_eV_per_atom": 0.55, "dimensions_of_bonding": 3, "is_polar": false, "nearest_neighbours_Å": {"Ni–Pd": 2.63, "Pd–Sn": 2.63, "Sr–Pd": 3.44}, "neighbours": {"Sr": "8 Pd (4 at 3.44 and 4 at 3.58 Å), 2 Ni at 3.45 Å and 6 Sn (2 at 3.45 and 4 at 3.48 Å) [1 more Sn at 4.18 Å]", "Ni": "4 Pd at 2.63 Å, 4 Sn at 3.20 Å and 4 Sr at 3.45 Å [distorted cuboctahedron]", "Pd1 and Pd2": "4 Sn at 2.66 Å, 4 Pd at 3.20 Å and 4 Sr at 3.58 Å", "Pd3": "2 Ni at 2.63 Å, 3 Sn (2 at 2.63 and 1 at 2.65 Å) and 4 Sr at 3.44 Å", "Sn1": "4 Pd at 2.63 Å, 4 Ni at 3.20 Å and 4 Sr at 3.45 Å", "Sn2": "5 Pd (1 at 2.65 and 4 at 2.66 Å) and 4 Sr at 3.48 Å [1 more Sr at 4.18 Å]"}, "lowest_mixture_of_other_formulas": [{"formula": "SrPd2Sn2", "space_group": "P2_1/m", "share_of_atoms": 0.5, "formation_energy_eV_per_atom": -0.747, "structure_is_from": "OQMD"}, {"formula": "SrPd2Sn", "space_group": "Pnma", "share_of_atoms": 0.4, "formation_energy_eV_per_atom": -0.744, "structure_is_from": "Alexandria"}, {"formula": "Ni", "share_of_atoms": 0.1}], "energy_above_that_mixture_meV_per_atom": 90}, "structure": {"cell": {"a": 4.519, "c": 10.788}, "sites": [["Sr", "2g", 0, 0.5, 0.2423], ["Ni", "1a", 0, 0, 0], ["Pd", "1c", 0.5, 0.5, 0.5], ["Pd", "1d", 0, 0, 0.5], ["Pd", "2g", 0, 0.5, 0.8753], ["Sn", "1b", 0.5, 0.5, 0], ["Sn", "2g", 0, 0.5, 0.6292]], "relaxed_in": "r²SCAN", "before_relaxation": {"source": "a calculated one from the Alexandria database", "space_group": "P-4m2", "cell": {"a": 4.487, "c": 11.17}, "sites": [["Sr", "2g", 0, 0.5, 0.2385], ["Ni", "1a", 0, 0, 0], ["Pd", "1c", 0.5, 0.5, 0.5], ["Pd", "1d", 0, 0, 0.5], ["Pd", "2g", 0, 0.5, 0.8711], ["Sn", "1b", 0.5, 0.5, 0], ["Sn", "2g", 0, 0.5, 0.6317]]}}, "notes_on_the_results": {"notes": ["The formation energy is relative to fcc Sr (ferromagnetic in r²SCAN, unlike the real metal; the moments lower that metal by about 8 meV per Sr atom), ferromagnetic fcc Ni, fcc Pd (ferromagnetic in r²SCAN, unlike the real metal; the moments lower that metal by about 10 meV per Pd atom) and grey Sn.", "The magnetic order is undecided, since the lowest states are too close to rank with confidence.", "In its magnetic order, a distortion strains the crystal by up to 0.4% and shifts atoms by up to 0.04 Å, which is averaged out in the structure that is given."]}, "run_times": {"relaxation_and_ground_state": ["The learned potential PET-OMat, first guess at the structure, which DFT may not use (10 atoms): 8 s on 4 vCPUs (AMD EPYC).", "r²SCAN single point, 7 runs: from 13 s (10 atoms, 144 k-points, light settings) to 3.3 min (20 atoms, 72 k-points, spin-polarised, light settings) on 4 vCPUs, summing to 9.4 min.", "r²SCAN single point, 6 runs (spin-polarised): from 15 s (20 atoms, 72 k-points, light settings) to 73 s (20 atoms, 256 k-points) on 16 vCPUs (AMD EPYC), summing to 3.4 min.", "r²SCAN relaxation, 6 runs (spin-polarised): from 21 s (10 atoms, 196 k-points, 7 steps) to 1.7 min (20 atoms, 256 k-points, 4 steps) on 16 vCPUs (AMD EPYC), summing to 4.6 min.", "r²SCAN single point with band energies (20 atoms, 256 k-points, bands at 122 k-points, spin-polarised): 1.9 min on 16 vCPUs (AMD EPYC).", "r²SCAN single point with density of states (20 atoms, 56 k-points, 448-point k-mesh for the density of states, spin-polarised): 45 s on 16 vCPUs (AMD EPYC).", "r²SCAN+SOC single point with density of states (20 atoms, 56 k-points, 448-point k-mesh for the density of states): 6.5 min on 16 vCPUs (Intel Xeon).", "Together these used 5.2 vCPU-hours."]}}